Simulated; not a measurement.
{"formula": "Na2Ag2CaBr6", "space_group": "C2/m", "property": "band gap", "method": {"name": "HSE06, without phonons or spin–orbit coupling, but for the values that name the coupling", "program": "dft", "known_error": "In our tests on 80 compounds of Cu or Ag, HSE06 missed the measured gap by 0.35 eV on average, and was usually too narrow."}, "notes": ["HSE06's band edges were sought on its k-mesh, at points where the ground state's bands lie at or near their edges, and where its own levels pointed to a narrower gap. So a place that symmetry doesn't fix is usually taken from those bands, and is only rough.", "Coordinates of k are in the reciprocal axes of the conventional cell."], "caution": "The crystal's structure or ground state is in some doubt; see the notes after the results.", "values": {"band_gap_eV": 3.98, "gap_type": "indirect", "valence_top_at": "near k = (0.6, 0, −0.61)", "conduction_bottom_at": "Γ", "least_direct_gap_eV": 4.17, "least_direct_gap_at": "Γ", "band_gap_with_spin_orbit_eV": 3.95}, "structure": {"cell": {"a": 7.239, "b": 12.485, "c": 6.941, "beta": 109.95}, "sites": [["Na", "4g", 0, 0.3343, 0], ["Ag", "4h", 0, 0.1671, 0.5], ["Ca", "2a", 0, 0, 0], ["Br", "4i", 0.2441, 0, 0.7498], ["Br", "8j", 0.2433, 0.1668, 0.2535]], "relaxed_in": "r²SCAN+rVV10", "starting_structure": "a calculated one from the Alexandria database"}, "ground_state": {"method": "r²SCAN+rVV10", "program": "dft", "energy_above_hull_meV_per_atom": 23, "band_gap_eV": 3.2, "magnetic_order": "none"}, "notes_on_the_results": {"notes": ["The gap with spin–orbit coupling is HSE06's, less the 0.03 eV that the coupling takes from the gap in r²SCAN on this structure.", "The remaining notes are on the crystal's structure and ground state.", "The crystal's relaxation moved far from the starting structure."]}, "run_times": {"this_property": ["HSE06 single point with band energies (11 atoms, 3×3×3 k-mesh, bands at 8 k-points): 21 s on 16 vCPUs (Intel Xeon).", "r²SCAN single point, 2 runs (11 atoms): 15 s (36 k-points) and 31 s (150 k-points) on 4 vCPUs (Intel Xeon).", "r²SCAN single point with band energies (11 atoms, 36 k-points, bands at 83 k-points): 14 s on 16 vCPUs (Intel Xeon).", "r²SCAN single point with band energies (11 atoms, 36 k-points, bands at 30 k-points): 22 s on 4 vCPUs (Intel Xeon).", "r²SCAN+SOC single point with band energies (11 atoms, 36 k-points, with a search for the band edges over many further k-points): 18 s on 16 vCPUs (Intel Xeon).", "Together these used 19 vCPU-minutes.", "Of these, the runs added for a study of the band edges with spin–orbit coupling (methods run: r²SCAN, r²SCAN+SOC) used 13 vCPU-minutes.", "A calculation may also rest on runs that weren't added for it."]}}